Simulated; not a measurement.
{"formula": "NiPdTe4", "space_group": "P2/m", "property": "band gap", "method": {"name": "HSE06, without phonons or spin–orbit coupling, but for the values that name the coupling", "program": "dft", "known_error": "In our tests HSE06 closed several narrow gaps, of up to 0.3 eV, and an optical one of 0.75 eV. A zero can also be false where the real crystal has a lower symmetry."}, "notes": ["The calculation keeps the crystal's symmetry, so it could miss a gap that needs orbitals or charges to order, or atoms to pair."], "structure": {"cell": {"a": 5.211, "b": 3.947, "c": 6.87, "beta": 89.66}, "sites": [["Ni", "1a", 0, 0, 0], ["Pd", "1f", 0, 0.5, 0.5], ["Te", "2m", 0.2599, 0, 0.3183], ["Te", "2n", 0.2521, 0.5, 0.8427]], "relaxed_in": "r²SCAN+rVV10", "starting_structure": "a calculated one from the Alexandria database"}, "values": {"band_gap_eV": 0.0, "band_gap_with_spin_orbit_eV": 0.0}, "ground_state": {"method": "r²SCAN+rVV10", "program": "dft", "energy_above_hull_meV_per_atom": 6, "band_gap_eV": 0.0, "band_gap_with_spin_orbit_eV": 0.0, "magnetic_order": "none"}, "notes_on_the_results": {"notes": ["When HSE06 is made self-consistent with spin–orbit coupling, there is still no gap."]}, "run_times": {"this_property": ["HSE06 single point with band energies (6 atoms, 96 k-points, bands at 7 k-points): 22 s on 16 vCPUs (AMD EPYC).", "HSE06 single point (6 atoms, 96 k-points): 16 s on 16 vCPUs (AMD EPYC).", "r²SCAN+SOC single point with band energies (6 atoms, 200 k-points, with a search for the band edges over many further k-points): 21 s on 16 vCPUs (AMD EPYC).", "HSE06+SOC single point with band energies (6 atoms, 96 k-points, bands at 4 k-points): 3.4 min on 16 vCPUs (AMD EPYC).", "r²SCAN single point, 2 runs (6 atoms): 6 s (72 k-points) and 24 s (630 k-points) on 4 vCPUs (AMD EPYC).", "r²SCAN single point with band energies (6 atoms, 300 k-points, bands at 434 k-points): 11 s on 16 vCPUs (AMD EPYC).", "Together these used 75 vCPU-minutes."]}}